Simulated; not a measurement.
{"formula": "Cu2Au2Ga", "space_group": "C2/c", "property": "Mössbauer parameters", "of": {"nucleus": "197Au"}, "method": {"name": "r²SCAN", "program": "dft", "known_error": "Those of linear gold(I) were 11 to 38% too small, and those of square-planar gold(III) up to 1.9 mm/s off, most of all where the measured one is near zero."}, "notes": ["Spin–orbit coupling is left out, which can move the gradients at and beside Au. In our tests it moved some heavy elements' by next to nothing, and Bi's in Bi₂Se₃ by over half."], "values": {"sites": {"Au": {"isomer_shift_mm_per_s": null, "quadrupole_splitting_mm_per_s": -1.32, "Vzz_1e21_V_per_m2": -11.9, "asymmetry": 0.55, "Vzz_axis": "at 72° to its shortest bond (to Ga)"}}}, "structure": {"cell": {"a": 9.319, "b": 4.921, "c": 6.9, "beta": 112.37}, "sites": [["Cu", "8f", 0.1024, 0.1426, 0.4538], ["Au", "8f", 0.1808, 0.3657, 0.1496], ["Ga", "4e", 0, 0.7065, 0.25]], "relaxed_in": "r²SCAN", "starting_structure": "a calculated one from the Alexandria database"}, "ground_state": {"method": "r²SCAN", "program": "dft", "energy_above_hull_meV_per_atom": 21, "magnetic_order": "none"}, "notes_on_the_results": {"notes": ["The parameters are for atoms at rest. Velocities are for the γ ray of 77.3 keV. The splitting has the sign of eQVzz, for the ground level's tabulated quadrupole moment Q of +547 mb (Stone, IAEA, INDC(NDS)-0833, 2021).", "At Au the isomer shift comes out as +1.69 mm/s.", "By Löwdin's projections in the DFT code, Au's d orbitals hold 9.68 electrons, and dxy + dx²−y² − (dxz + dyz)/2 − dz² is −0.03, with z along the axis of Vzz. These counts move charge from anions to cations, so they compare only between sites with like neighbours, and to about 0.03 electron. A positive imbalance makes Vzz more positive, but uneven p orbitals, which aren't counted, often outweigh it.", "The isomer shift is against a source in Pt, from the density at the nucleus by a straight line that is fitted to the measured shifts of 12 sites. It misses those by nearly a fifth of their range, so the shift isn't given as a value."]}, "run_times": {"this_property": ["r²SCAN single point with electric field gradients (10 atoms, 2,800 k-points): 2.6 min on 16 vCPUs (Intel Xeon).", "r²SCAN single point with electric field gradients on a coarser k-mesh as a check (10 atoms, 1,440 k-points): 1.7 min on 16 vCPUs (Intel Xeon).", "r²SCAN single point (10 atoms, 600 k-points): 22 s on 16 vCPUs (Intel Xeon).", "Together these used 75 vCPU-minutes."]}}